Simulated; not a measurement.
{"formula": "Cs8OCl3F3", "space_group": "R-3m", "property": "electric field gradients and quadrupole couplings", "method": {"name": "r²SCAN+rVV10", "program": "dft", "known_error": "In our tests on 74 crystals, 83 quadrupole couplings of various elements lay typically 10% from the measured ones, and within 25% four times in five, though small ones can be far off."}, "notes": ["The gradients are for atoms at rest. Vzz is the tensor's principal value of largest size. A coupling is the size of eQVzz/h, for the isotope's tabulated quadrupole moment Q (Stone, IAEA, INDC(NDS)-0833, 2021). A site's number counts its element's sites in the structure's order.", "The remaining notes are on the crystal's structure and ground state.", "The gap in r²SCAN+rVV10 is typically 20 to 30% too narrow, by our tests."], "caution": "Some of these results are doubtful; see the notes after them.", "structure": {"cell": {"a": 8.695, "c": 23.667}, "sites": [["Cs", "6c", 0, 0, 0.2641], ["Cs", "18h", 0.1592, 0.8408, 0.0663], ["O", "3a", 0, 0, 0], ["Cl", "9d", 0.5, 0, 0.5], ["F", "9e", 0.5, 0, 0]], "relaxed_in": "r²SCAN+rVV10", "starting_structure": "a calculated one from the Alexandria database"}, "values": {"sites": {"Cs1": {"Vzz_1e21_V_per_m2": -3.92, "asymmetry": 0.0, "isotope": "133Cs", "quadrupole_coupling_size_MHz": 0.325, "highest_NQR_line_MHz": 0.07}, "Cs2": {"Vzz_1e21_V_per_m2": -3.78, "asymmetry": 0.76, "isotope": "133Cs", "quadrupole_coupling_size_MHz": 0.313, "highest_NQR_line_MHz": 0.063}, "O": {"Vzz_1e21_V_per_m2": 0.198, "asymmetry": 0.0, "isotope": "17O", "quadrupole_coupling_size_MHz": 0.122, "highest_NQR_line_MHz": 0.037}, "Cl": {"Vzz_1e21_V_per_m2": -1.13, "asymmetry": 0.03, "Vzz_axis": "at 52° to its shortest bond (to Cs)", "isotope": "35Cl", "quadrupole_coupling_size_MHz": 2.23, "highest_NQR_line_MHz": 1.12}, "F": {"Vzz_1e21_V_per_m2": -0.151, "asymmetry": 0.96}}}, "ground_state": {"method": "r²SCAN+rVV10", "program": "dft", "energy_above_hull_meV_per_atom": 38, "magnetic_order": "none"}, "notes_on_the_results": {"notes": ["Among the atoms of Cl, Vzz lies along 3 different directions.", "By Löwdin's projections, Cl's p orbital along the axis of Vzz holds 1.83 electrons, and the two across it 1.82 each on average. These counts move charge from anions to cations, so they compare only between sites with like neighbours, and to about 0.03 electron. In our tests an imbalance of under 0.2 electron followed the gradient poorly.", "Where the asymmetry is near 1, Vzz's sign and axis say little."]}, "run_times": {"this_property": ["r²SCAN+rVV10 single point with electric field gradients (15 atoms, 108 k-points): 8 s on 16 vCPUs (Intel Xeon).", "r²SCAN+rVV10 single point (15 atoms, 108 k-points): 13 s on 16 vCPUs (Intel Xeon).", "Together these used 5.6 vCPU-minutes."]}}